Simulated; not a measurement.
{"formula": "Sb2Te3", "space_group": "R-3m", "property": "sound speeds, the Debye temperature, and rough estimates of the thermal conductivity", "method": {"name": "Christoffel's equation for sound, starting from the crystal as relaxed in vdW-DF-cx", "program": "VASP 6.6.1", "run_in": "vdW-DF-cx", "by_quantity": ["Debye temperature, longitudinal speed of sound, transverse speed of sound: vdW-DF-cx, from the elastic constants"], "in_general": "The elastic constants, from strained cells in the ground state's own method, give the speeds and the Debye temperature. Cahill's model gives the conductivity of a glass, and Slack's formula a rough one for the crystal, with no scattering calculated and the anharmonicity guessed from Poisson's ratio. In our test on 51 measured crystals, with r²SCAN's elastic constants, Slack's was typically off by a factor of 2.6, either way. The ground state's own program gives the stresses. Our own scripts fit the elastic constants to them, and apply the published formulas."}, "caution": "Some of these results are doubtful; see the notes after them.", "structure": {"cell": {"a": 4.285, "c": 30.05}, "sites": [["Sb", "6c", 0, 0, 0.3989], ["Te", "3a", 0, 0, 0], ["Te", "6c", 0, 0, 0.2107]], "relaxed_in": "vdW-DF-cx", "starting_structure": "a measured one from the Crystallography Open Database"}, "values": {"longitudinal_sound_speed_of_a_polycrystal_in_km/s": 3.3, "shear_sound_speed_of_a_polycrystal_in_km/s": 1.93, "Debye_mean_of_the_sound_speeds_in_km/s": 2.04, "highest_sound_speed_in_any_direction_in_km/s": 4.04, "lowest_sound_speed_in_any_direction_in_km/s": 1.47, "acoustic_impedance_of_a_polycrystal_in_MRayl": 21.6, "Debye_temperature_from_the_elastic_constants_in_K": 192, "least_lattice_thermal_conductivity_at_300_K_by_Cahill's_model_in_W/(m_K)": 0.39, "lattice_thermal_conductivity_at_300_K_by_Slack's_formula_in_W/(m_K)": null}, "notes_on_the_results": {"notes": ["Sound, from the elastic constants by VASP's vdW-DF-cx: in a polycrystal 3.30 km/s lengthwise and 1.93 in shear, from a bulk modulus of 38.8 GPa, a shear modulus of 24.2 GPa and a density of 6.53 g/cm³. Its acoustic impedance is 21.6 MRayl.", "The three waves' speeds in km/s are 3.49, 2.77 and 1.48 along a; 2.72, 2.29 and 2.29 along c. Over all directions they range from 1.47 to 4.04.", "Debye temperature: 192 K, from a mean speed of 2.04 km/s, which is over the single crystal's directions and weights the slowest waves most.", "Cahill's model gives 0.39 W/(m K) at 300 K for the conductivity that its lattice would have as a glass, which is roughly the least that it could have.", "In vdW-DF-cx it is a metal, whose electrons carry and scatter heat, so Slack's estimate is left out.", "A strain moves atoms by up to 0.09 Å, so a constant may depend on the strain's size."]}, "run_times": {"this_calculation": ["The learned potential PET-OMat, finite-difference Hessian to precondition DFT's relaxation, 5 runs (5 atoms): 7 to 8 s each on 4 vCPUs (AMD EPYC), summing to 37 s.", "VASP, vdW-DF-cx relaxation in a fixed cell for the elastic constants, 5 runs (5 atoms, 16×16×16 k-mesh): from 11 min (3 steps) to 64 min (4 steps) on 16 vCPUs, summing to 3.9 h.", "VASP, vdW-DF-cx single point for the elastic constants (5 atoms, 16×16×16 k-mesh): 3.5 min on 16 vCPUs (AMD EPYC).", "Together these used 63 vCPU-hours."]}}